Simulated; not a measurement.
{"material": "amorphous Zr₃₆Al₂₆Nb₂₃Y₁₅ oxide", "nominal_atomic_percent": {"Al": 8.93, "Nb": 7.9, "O": 65.64, "Y": 5.15, "Zr": 12.37}, "how_its_cells_were_made": "The learned potential PET-MAD-S 1.6 cooled 6 melts of about 100 atoms (starting temperature 3800 to 4400 K) at 84 to 97 K/ps, with its pressure corrected to DFT's, to 45% of their starting temperature, and then to 300 K in a few ps. VASP, in r²SCAN+rVV10 without spin, then relaxed each glass's atoms and volume at 0 K. Springs kept the hot anions from pairing. So fast a quench leaves more disorder than a real glass has, and the composition may really crystallise or unmix.", "cell": "Number 6 of 6. One cell's values scatter about the glass's.", "atoms_in_the_cell": {"Al": 9, "Nb": 7, "O": 64, "Y": 6, "Zr": 12}, "structure": {"method": "A learned potential's quench, last relaxed in r²SCAN+rVV10 by our DFT code.", "cubic_cell_side_angstrom": 10.518, "positions_angstrom": {"Al": [[8.0, 9.4, 9.13], [3.82, 8.49, 10.29], [1.66, 7.7, 1.64], [2.15, 3.35, 2.12], [4.17, 5.96, 2.1], [2.44, 0.1, 8.27], [2.76, 7.51, 7.42], [7.46, 1.51, 7.48], [6.13, 9.02, 1.29]], "Nb": [[0.52, 5.2, 7.16], [8.48, 1.07, 0.36], [10.14, 10.39, 2.76], [6.36, 4.18, 6.35], [4.58, 2.68, 9.24], [0.49, 2.38, 5.09], [0.55, 8.62, 9.41]], "O": [[5.07, 1.96, 0.5], [6.75, 8.69, 7.99], [9.38, 2.14, 3.99], [3.2, 6.92, 1.02], [0.91, 8.72, 5.16], [6.47, 2.29, 5.73], [3.25, 9.21, 3.52], [2.43, 5.93, 6.69], [7.2, 4.38, 3.07], [3.9, 4.35, 9.81], [1.7, 8.99, 7.66], [5.81, 1.09, 8.15], [2.01, 8.87, 0.16], [0.67, 0.72, 6.13], [1.02, 0.63, 3.68], [0.48, 5.54, 5.22], [9.13, 9.78, 4.25], [8.22, 0.4, 6.32], [4.85, 6.66, 3.56], [1.75, 6.65, 3.15], [5.89, 9.85, 2.96], [7.11, 7.71, 2.17], [2.97, 1.73, 9.04], [9.41, 9.0, 10.32], [9.36, 2.62, 9.84], [9.25, 5.57, 7.74], [3.31, 0.58, 6.74], [4.4, 9.67, 1.02], [7.66, 3.26, 7.63], [9.27, 8.66, 7.98], [8.29, 0.64, 8.9], [7.8, 2.53, 1.32], [6.59, 7.65, 5.3], [2.38, 3.05, 5.56], [1.01, 3.54, 3.46], [10.3, 3.43, 6.39], [5.57, 5.45, 1.19], [8.98, 4.93, 0.62], [0.23, 8.62, 2.39], [5.48, 10.41, 5.45], [2.54, 1.77, 1.49], [10.31, 0.96, 1.05], [0.93, 6.86, 8.42], [3.64, 7.06, 8.94], [3.55, 4.35, 2.54], [7.61, 6.46, 9.5], [7.13, 9.97, 0.13], [6.11, 5.7, 7.59], [4.87, 4.22, 5.14], [3.82, 8.46, 6.2], [3.4, 1.14, 4.12], [7.62, 5.33, 5.54], [0.85, 0.1, 9.14], [5.53, 7.83, 10.5], [9.18, 7.61, 5.7], [0.5, 7.0, 0.39], [5.56, 2.04, 3.07], [8.31, 0.21, 2.17], [6.43, 3.92, 9.88], [4.79, 3.31, 7.46], [1.18, 4.01, 0.83], [9.12, 6.21, 3.05], [1.09, 4.09, 8.54], [3.85, 9.68, 8.89]], "Y": [[9.39, 3.94, 2.5], [1.0, 2.18, 10.07], [8.81, 7.05, 0.89], [7.29, 0.8, 4.18], [1.99, 5.56, 9.98], [2.72, 5.07, 4.65]], "Zr": [[5.54, 6.01, 9.65], [4.14, 0.75, 2.19], [4.32, 2.12, 5.56], [5.02, 8.62, 4.36], [9.79, 9.63, 6.24], [6.01, 3.46, 1.64], [0.03, 7.18, 4.17], [7.78, 7.03, 7.06], [8.35, 4.35, 9.33], [5.19, 9.83, 7.4], [2.36, 10.1, 5.1], [7.07, 6.31, 3.69]]}}, "density": {"method": "The volume that VASP's r²SCAN+rVV10 gave after the learned potential's quench.", "known_error": "It was 4% from the measured density (root mean square) in 45 oxide glasses and dense films.", "g_per_cm3": 5.06}, "thermal_conductivity": {"method": "Calculated by the harmonic theory of Allen and Feldman, in r²SCAN+rVV10 without spin, by our plane-wave PAW DFT code. That relaxed the cell's atoms again at its volume, to 0.003 eV/Å, and found its force constants by perturbation theory, at 500 eV and Γ. They were interpolated to 4×4×4 wavevectors, with the long-ranged forces of the Born charges. A mode's diffusivity sums its couplings to the others by the heat flux, and we gave that sum's delta function a Gaussian's standard deviation of 1.2 meV, which is four spacings of the lower half of the modes. The modes have Bose–Einstein statistics, and the structure is frozen at every temperature. Anharmonicity, the long free paths of sound waves, any electrons' heat and a film's interfaces are left out.", "known_error": "It usually reads low, and it failed its check on films. For about 55 bulk oxide glasses at room temperature, it gave a median 0.8 of the measured value, and 0.65 to 1.1 for eight in ten. About a quarter of those were measured as diffusivities, which we multiplied by our own heat capacities. For 19 oxide and nitride films the median was 0.8 too, but that range was 0.5 to 1.6, and it predicted the changes between one laboratory's films no better than assuming none. In–Zn and In–Ga–Zn oxides read 0.45 to 0.75, and no oxide of Hf or Zr could be checked. Other temperatures are nearly unchecked, and the cold values can be much lower still, as Si₃N₄'s was at 100 K.", "cautions": ["Some of these results are doubtful; see the notes after them."], "at_300_k_w_per_m_k": 1.08, "along_x_y_and_z_at_300_k_w_per_m_k": [1.0, 1.07, 1.16], "by_temperature_w_per_m_k": {"100 K": 0.486, "150 K": 0.708, "200 K": 0.873, "250 K": 0.992, "300 K": 1.08, "400 K": 1.19, "500 K": 1.25, "600 K": 1.28}, "notes_on_the_results": {"cautions": ["In this cell, some interpolated modes away from Γ are imaginary, and are left out."]}}, "dielectric_response": {"method": "Perturbation theory in r²SCAN+rVV10 by our DFT code, on a shifted 2×2×2 mesh, with the ions' part from the harmonic modes at Γ. One soft mode can dominate that part in a cell.", "known_error": "These weren't themselves checked against measurements. In 356 oxide cells both constants were a median 2% above those of a method in VASP, whose static constant erred by about 25% against measured oxides. That one was 1.6 to 1.8 times too high for five of nine films with much La or Zr, and only 0.4 to 0.6 of the four highest measured constants, those of Nb₂O₅, SrTa₂O₆, LaLuO₃ and a bismuth borate.", "electronic_dielectric_constant": 4.4, "static_dielectric_constant": 24.1, "mean_born_charges_e": {"Al": 3.11, "Nb": 5.84, "O": -2.42, "Y": 4.0, "Zr": 5.17}}, "run_times": ["r²SCAN+rVV10 relaxation, perturbation theory with a field and Allen–Feldman sums in our DFT code (98 atoms): 526 s on 16 vCPUs (AMD EPYC)."]}